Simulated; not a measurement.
{"material": "amorphous La₂Hf₂O₇", "defect": "Si in place of Hf", "method": "These results are calculated by density functional theory, in the hybrid HSE06 unless a key names another functional. The film is modelled by 6 periodic cells, with no surface, which were chosen from 8 for a low energy and a wide gap. First the learned potential PET-MAD-S 1.6 quenched them from the melt at about 80 K/ps, with springs to keep hot anions from pairing. r²SCAN then aged each by keeping whichever of over 100 local disturbances lowered it, and r²SCAN+rVV10 relaxed it to zero stress. Plain r²SCAN then relaxed its atoms once more. Each site is a random Hf atom of a cell. The film only relaxes about the defect, and isn't melted or annealed with it, so an impurity that was there during growth may be bonded otherwise. Our plane-wave PAW DFT code relaxed each charge at fixed volume and spin, first in r²SCAN (500 eV) from distorted starts and from the neighbouring charges' structures, and then in HSE06 (450 eV) from the best of those, at Γ. Spin–orbit coupling and zero-point motion are left out. Charged cells have Kumagai and Oba's correction, and vertical levels that of Gake et al., both in our own code, with the film's dielectric constants from perturbation theory in r²SCAN, at Γ in one to three of its cells.", "known_error": "In our tests, mostly on vacancies, H and main-group guests in oxides and nitrides, a site's thermodynamic level in HSE06 moved by 0.05 eV in VASP at the same structures (root mean square), by 0.2 in a cell four times as large, and by 0.2 with 60% more starts, which moved a mean of six sites by 0.1. Most hardly moved, and a few by 1 eV or more. Those starts moved HSE06's vertical levels by 0.4 eV, and formation energies in both HSE06 and r²SCAN by 0.2, apart from two sites in Si₃N₄. Where we compared them, HSE06's gaps of such cells lay from about 1.5 eV under measured ones (SiO₂ and AlN) to about 1 over (Nb₂O₅), so whether a level near an edge is in a real film's gap isn't settled.", "check_against_measurements": "In HSE06, eleven vertical levels in amorphous oxides were 0.9 eV from measured absorption, photoemission and detrapping energies (root mean square), which misses our bar of 0.6, though an absorption also has the attraction that these leave out. The error in a change was 1.2 eV, against 2.1 for predicting none. HSE06's thermodynamic levels in two silicate glasses failed against redox potentials in melts: under 80% of pairs were in order, and changes were worse than predicting none. A melt compensates each charge and these cells don't, and the errors follow the defect's charge, by about 1 eV for each unit.", "definitions": "A level is the Fermi level at which two relaxed charges are equal in energy, whatever barrier lies between them. A vertical level keeps the atoms of its first charge, and has no attraction between electron and hole. Each method's edges are its own highest filled and lowest empty levels of the same cell with nothing added. They can be tail states, and they and the film's own traps can lie on the miscoordinated atoms that a fast quench leaves. U is the level at which a charge gains an electron less that at which it loses one. It is given only at sites where every carrier is on or beside the defect, and the spin on the Si changes in both steps with no bond between anions made or broken, so its mean needn't be the difference of the mean levels. A carrier counts as spread if under about half of it lies in a sphere of 15 atoms' volume. So small a cell can't hold a shallow, hydrogen-like state. A state with no unpaired electron is spin-restricted. Each method has its own state of each charge, which is the lowest that it found, except that one with a spread carrier has to be 0.7 eV lower to count, and one with a carrier trapped elsewhere 0.5 eV. Charges that weren't tried can be lower, as the film itself can trap further carriers. A bond is any contact within 0.45 Å of the covalent radii's sum that no third atom bridges at over 80°. Formation energies have the Fermi level at the method's own valence edge, and exchange atoms with Si and hcp Hf. They leave out what the glass itself gained, where undoing the defect shows a gain. If the Si held all the change, its formal valence would be the charge plus 4. An atom's spin or share is that in its Voronoi cell.", "charges_tried": ["+1", "0", "−1", "−2"], "site": "1 of 6", "place_angstrom": [7.18, 4.64, 6.72], "bonds_of_the_Hf_that_was_there_in_r2scan": "O at 1.98, O at 2.03, O at 2.07, O at 2.13, O at 2.13, O at 2.25 Å", "the_host_cells_atoms_by_number_of_bonds_in_r2scan": {"Hf": {"6": 19, "7": 1}, "La": {"5": 1, "6": 3, "7": 10, "8": 6}, "O": {"3": 19, "4": 50, "5": 1}}, "structure_before_relaxing_made_from_the_r2scan_host": {"lattice_angstrom": [[11.608, 0.095, 0.041], [0.098, 11.899, -0.053], [0.039, -0.054, 11.783]], "positions_angstrom": {"Hf1": [2.3, 10.76, 7.06], "Hf2": [0.79, 4.84, 4.9], "Hf3": [5.36, 8.16, 6.42], "Hf4": [9.33, 5.96, 0.59], "Hf5": [12.0, 3.34, 2.04], "Hf6": [10.53, 9.94, 8.45], "Hf7": [11.01, 7.3, 10.28], "Hf8": [6.46, 11.43, 2.83], "Hf9": [2.31, 1.45, 9.1], "Hf10": [8.48, 4.21, 9.74], "Hf11": [7.86, 10.2, 6.38], "Hf12": [11.11, 9.93, 4.59], "Hf13": [5.86, 2.86, 3.51], "Hf14": [9.37, 4.67, 3.54], "Hf15": [5.29, 5.91, 8.94], "Hf16": [5.64, 5.4, 0.43], "Hf17": [10.75, 1.04, 11.01], "Hf18": [11.95, 11.83, 1.99], "Hf19": [5.27, 2.53, 9.49], "La20": [11.95, 7.47, 2.62], "La21": [5.07, 8.8, 0.74], "La22": [3.11, 9.66, 3.96], "La23": [3.27, 1.43, 1.13], "La24": [8.85, 1.22, 4.67], "La25": [11.21, 3.37, 7.79], "La26": [3.75, 5.93, 3.11], "La27": [5.24, 10.35, 9.31], "La28": [2.32, 4.95, -1.04], "La29": [9.91, 7.21, 6.02], "La30": [0.83, 1.23, 5.16], "La31": [8.38, 0.95, 8.76], "La32": [7.75, 7.97, 9.56], "La33": [5.32, 0.71, 6.45], "La34": [3.8, 4.11, 6.44], "La35": [8.78, 10.27, 12.15], "La36": [7.78, 2.22, 0.89], "La37": [1.71, 7.23, 7.32], "La38": [1.63, 10.26, 10.71], "La39": [7.38, 8.02, 3.5], "O40": [5.92, 3.92, 1.78], "O41": [-0.69, 1.63, 12.9], "O42": [8.58, 3.53, 7.79], "O43": [11.54, 5.56, 6.75], "O44": [3.67, 5.67, 0.75], "O45": [4.19, 15.46, 3.96], "O46": [1.38, 4.94, 2.91], "O47": [5.87, 10.18, 6.88], "O48": [4.84, 4.4, 10.46], "O49": [3.82, 1.71, 10.62], "O50": [5.62, 1.35, 1.9], "O51": [7.48, 5.73, 8.66], "O52": [8.1, 0.23, 2.09], "O53": [2.48, 5.85, 5.37], "O54": [5.7, 3.97, 8.1], "O55": [7.17, 2.68, 10.26], "O56": [1.06, -1.17, 5.42], "O57": [7.46, 10.51, 4.42], "O58": [8.72, 0.52, 11.18], "O59": [1.48, 3.27, 9.17], "O60": [9.97, 2.69, 9.98], "O61": [3.13, 11.29, 8.85], "O62": [11.04, 11.21, 0.35], "O63": [1.2, 12.61, 10.5], "O64": [1.77, 3.29, 0.6], "O65": [10.79, 6.0, 4.16], "O66": [0.92, 9.56, 8.04], "O67": [3.4, 5.74, 8.36], "O68": [8.04, 3.09, 3.33], "O69": [9.97, 9.96, 6.36], "O70": [3.36, 8.91, 6.64], "O71": [5.82, 6.83, 1.88], "O72": [8.41, 5.35, 5.27], "O73": [10.23, 4.37, 1.59], "O74": [0.47, -2.08, 2.81], "O75": [10.11, 7.82, 8.42], "O76": [3.9, 2.15, 7.91], "O77": [10.5, -0.09, 9.21], "O78": [8.98, 7.74, 11.55], "O79": [10.99, 9.3, 10.36], "O80": [1.21, 6.81, 9.69], "O81": [12.95, 1.63, 2.8], "O82": [5.53, 7.96, 8.49], "O83": [10.8, 11.91, 3.81], "O84": [3.54, 11.6, 5.65], "O85": [11.29, 6.77, 0.47], "O86": [1.33, 0.75, 7.48], "O87": [7.07, 9.62, 1.88], "O88": [7.77, 0.34, 6.58], "O89": [7.76, 4.86, -0.12], "O90": [0.42, 8.12, 5.25], "O91": [6.01, 0.71, 8.83], "O92": [3.73, 9.47, 10.88], "O93": [9.95, 5.5, 10.23], "O94": [1.49, 3.3, 5.99], "O95": [6.71, 9.75, -0.85], "O96": [11.01, 3.4, 4.01], "O97": [6.22, 1.01, 4.32], "O98": [8.61, 6.21, 2.43], "O99": [5.6, 6.07, 6.63], "O100": [8.39, 10.16, 8.48], "O101": [2.1, 11.41, 1.05], "O102": [6.24, 3.32, 5.58], "O103": [7.49, 8.18, 6.09], "O104": [-1.85, 8.52, 3.77], "O105": [2.62, 7.84, 2.62], "O106": [5.87, 6.81, 10.77], "O107": [10.42, 1.79, 6.3], "O108": [4.63, 10.61, 2.49], "O109": [5.01, 8.07, 4.44], "Si110": [7.18, 4.64, 6.72]}}, "gap_in_hse06_ev": 5.25, "gap_in_r2scan_ev": 4.15, "levels": [{"charges": "+1/0", "above_valence_edge_in_hse06_ev": 0.8, "below_conduction_edge_in_hse06_ev": 4.45, "above_valence_edge_in_r2scan_ev": 0.13, "notes_on_hse06": ["Here a carrier lies mainly on the film's atoms beyond the defect's first neighbours at charge +1, in a trap that the film has anyway or that the defect made."]}, {"charges": "0/−1", "above_valence_edge_in_hse06_ev": 4.64, "below_conduction_edge_in_hse06_ev": 0.6, "above_valence_edge_in_r2scan_ev": 3.75, "notes_on_hse06": ["Here a carrier lies mainly on the film's atoms beyond the defect's first neighbours at charge −1, in a trap that the film has anyway or that the defect made."]}, {"charges": "−1/−2", "above_valence_edge_in_hse06_ev": 4.29, "below_conduction_edge_in_hse06_ev": 0.95, "above_valence_edge_in_r2scan_ev": 3.57, "notes_on_hse06": ["Here a carrier lies mainly on the film's atoms beyond the defect's first neighbours at charge −1, in a trap that the film has anyway or that the defect made."]}, {"charges": "0/−2", "above_valence_edge_in_hse06_ev": 4.47, "below_conduction_edge_in_hse06_ev": 0.78, "above_valence_edge_in_r2scan_ev": 3.66}], "vertical_levels": [{"from_charge": "−2", "to_charge": "−1", "above_valence_edge_in_hse06_ev": 1.85, "below_conduction_edge_in_hse06_ev": 3.39}], "states_in_hse06": [{"charge": "+1", "unpaired_electrons": 1, "carriers": "some trapped elsewhere in the film", "lowest_of_the_charges_tried_at_fermi_levels": "below 0.80 eV", "formation_energy_in_r2scan_ev": 2.99, "correction_included_in_hse06_ev": -0.13, "bonds_of_the_added_Si": "O at 1.63, O at 1.64, O at 1.65, O at 1.67 Å", "atoms_with_most_spin": [{"atom": "O90", "spin": 0.83, "from_the_added_atom_angstrom": 6.8, "bonds": "Hf at 2.16, La at 2.66, La at 2.73 Å"}, {"atom": "O56", "spin": 0.12, "from_the_added_atom_angstrom": 7.8, "bonds": "Hf at 2.04, Hf at 2.08, La at 2.52, La at 2.64 Å"}], "other_minima": [{"uncorrected_energy_over_this_in_hse06_ev": 0.33, "unpaired_electrons": 1}, {"uncorrected_energy_over_this_in_hse06_ev": 0.78, "unpaired_electrons": 1, "carriers": "on or beside the defect"}], "unpaired_electrons_tried_in_either_method": [1], "starts": {"HSE06": 4, "r²SCAN": 14}, "largest_force_ev_per_angstrom": 0.021, "relaxed_positions_of_atoms_that_moved_over_0.15_angstrom": {"Hf2": [0.5, 4.88, 4.95], "Hf5": [11.81, 3.38, 2.03], "Hf10": [8.57, 4.3, 9.67], "Hf12": [10.94, 9.98, 4.52], "Hf13": [5.66, 2.8, 3.24], "Hf14": [9.12, 4.63, 3.62], "Hf15": [5.42, 6.01, 8.87], "Hf19": [5.38, 2.56, 9.34], "La23": [3.2, 1.7, 1.16], "La25": [11.27, 3.14, 7.84], "La26": [3.56, 5.72, 3.02], "La29": [9.33, 6.3, 6.84], "La31": [8.36, 0.81, 8.85], "La32": [7.74, 8.05, 9.77], "La34": [3.31, 4.1, 6.73], "La35": [8.8, 10.3, 12.34], "La36": [7.93, 2.23, 0.93], "O40": [6.12, 3.8, 1.55], "O42": [9.26, 4.2, 7.81], "O43": [11.63, 5.56, 6.93], "O44": [3.69, 5.29, 0.71], "O45": [3.86, 15.01, 2.94], "O46": [1.05, 5.07, 2.94], "O48": [5.0, 4.44, 10.19], "O49": [3.9, 1.89, 10.53], "O51": [7.51, 5.89, 8.8], "O53": [2.32, 5.76, 5.33], "O54": [6.0, 3.93, 7.55], "O55": [7.29, 2.73, 10.02], "O56": [0.98, -1.35, 5.44], "O57": [7.56, 10.6, 4.47], "O59": [1.82, 3.33, 8.85], "O63": [1.22, 12.73, 10.4], "O64": [1.49, 3.39, 0.52], "O65": [10.31, 5.98, 4.63], "O68": [7.91, 3.01, 3.4], "O71": [5.66, 6.74, 1.86], "O72": [7.75, 4.99, 5.44], "O73": [9.95, 4.3, 1.68], "O74": [0.6, -1.98, 2.86], "O75": [10.04, 7.79, 8.6], "O76": [4.03, 2.11, 7.81], "O78": [8.99, 7.81, 11.69], "O79": [11.14, 9.28, 10.38], "O81": [12.78, 1.72, 2.8], "O93": [10.01, 5.51, 10.42], "O94": [1.31, 3.27, 5.86], "O96": [10.82, 3.47, 4.03], "O98": [8.47, 6.2, 2.53], "O101": [2.1, 11.59, 1.01], "O102": [5.33, 4.02, 5.01], "O104": [-1.74, 8.69, 3.33], "O109": [5.11, 8.25, 4.43], "Si110": [6.29, 4.74, 6.12]}}, {"charge": "0", "unpaired_electrons": 0, "lowest_of_the_charges_tried_at_fermi_levels": "above 0.80 eV and below 4.47 eV", "formation_energy_in_r2scan_ev": 3.11, "bonds_of_the_added_Si": "O at 1.62, O at 1.64, O at 1.65, O at 1.67 Å", "unpaired_electrons_tried_in_either_method": [0], "starts": {"HSE06": 1, "r²SCAN": 14}, "largest_force_ev_per_angstrom": 0.018, "relaxed_positions_of_atoms_that_moved_over_0.15_angstrom": {"Hf2": [0.48, 4.94, 4.93], "Hf5": [11.79, 3.4, 2.01], "Hf13": [5.66, 2.78, 3.24], "Hf14": [9.1, 4.61, 3.62], "Hf15": [5.41, 6.02, 8.86], "Hf19": [5.38, 2.56, 9.33], "La20": [12.0, 7.61, 2.58], "La21": [4.97, 8.78, 0.91], "La23": [3.18, 1.74, 1.14], "La24": [8.76, 1.08, 4.64], "La25": [11.27, 3.16, 7.82], "La26": [3.58, 5.72, 3.02], "La29": [9.3, 6.31, 6.83], "La31": [8.37, 0.8, 8.85], "La32": [7.73, 8.05, 9.8], "La34": [3.28, 4.11, 6.73], "La35": [8.79, 10.29, 12.39], "La36": [7.95, 2.23, 0.93], "La39": [7.52, 8.1, 3.58], "O40": [6.13, 3.77, 1.54], "O41": [-0.85, 1.65, 12.87], "O42": [9.25, 4.2, 7.82], "O43": [11.61, 5.6, 6.92], "O44": [3.69, 5.24, 0.7], "O45": [3.86, 15.03, 2.93], "O46": [1.04, 5.11, 2.92], "O48": [5.0, 4.43, 10.17], "O49": [3.91, 1.9, 10.53], "O51": [7.5, 5.89, 8.81], "O53": [2.35, 5.76, 5.31], "O54": [6.0, 3.92, 7.55], "O55": [7.29, 2.73, 10.03], "O59": [1.82, 3.35, 8.84], "O63": [1.2, 12.76, 10.39], "O64": [1.47, 3.42, 0.49], "O65": [10.22, 5.94, 4.66], "O68": [7.9, 2.97, 3.4], "O71": [5.66, 6.7, 1.86], "O72": [7.73, 4.97, 5.43], "O73": [9.92, 4.28, 1.67], "O74": [0.71, -1.96, 2.85], "O75": [10.03, 7.8, 8.61], "O76": [4.04, 2.11, 7.82], "O78": [8.99, 7.82, 11.71], "O79": [11.2, 9.26, 10.37], "O81": [12.77, 1.75, 2.78], "O89": [7.74, 5.01, -0.21], "O90": [0.6, 8.09, 4.9], "O93": [10.01, 5.5, 10.41], "O94": [1.27, 3.33, 5.86], "O96": [10.83, 3.49, 4.0], "O97": [6.11, 1.11, 4.37], "O98": [8.47, 6.19, 2.52], "O101": [2.11, 11.64, 0.97], "O102": [5.31, 4.01, 5.01], "O104": [-1.72, 8.78, 3.25], "O105": [2.74, 7.77, 2.44], "O106": [5.71, 6.87, 10.77], "O109": [5.13, 8.22, 4.44], "Si110": [6.28, 4.73, 6.12]}}, {"charge": "−1", "unpaired_electrons": 1, "carriers": "some trapped elsewhere in the film", "formation_energy_in_r2scan_ev": 6.86, "correction_included_in_hse06_ev": 0.28, "bonds_of_the_added_Si": "O at 1.62, O at 1.64, O at 1.65, O at 1.66 Å", "atoms_with_most_spin": [{"atom": "Hf7", "spin": 0.28, "from_the_added_atom_angstrom": 7.0, "bonds": "O at 1.93, O at 2.04, O at 2.04, O at 2.07, O at 2.26 Å"}, {"atom": "La38", "spin": 0.2, "from_the_added_atom_angstrom": 8.6, "bonds": "O at 2.21, O at 2.37, O at 2.49, O at 2.58, O at 2.66, O at 2.69 Å"}, {"atom": "La20", "spin": 0.14, "from_the_added_atom_angstrom": 7.5, "bonds": "O at 2.32, O at 2.34, O at 2.45, O at 2.49, O at 2.58, O at 2.68 Å"}], "other_minima": [{"uncorrected_energy_over_this_in_hse06_ev": 0.58, "unpaired_electrons": 1, "carriers": "on or beside the defect"}], "unpaired_electrons_tried_in_either_method": [1], "starts": {"HSE06": 3, "r²SCAN": 21}, "largest_force_ev_per_angstrom": 0.028, "relaxed_positions_of_atoms_that_moved_over_0.15_angstrom": {"Hf2": [0.54, 4.97, 4.9], "Hf4": [9.2, 5.99, 0.77], "Hf5": [11.79, 3.43, 2.02], "Hf7": [11.18, 7.37, 10.48], "Hf9": [2.48, 1.45, 9.08], "Hf10": [8.61, 4.34, 9.69], "Hf13": [5.68, 2.78, 3.28], "Hf14": [9.12, 4.55, 3.74], "Hf15": [5.45, 6.06, 8.91], "Hf19": [5.42, 2.59, 9.31], "La20": [12.14, 7.71, 2.37], "La21": [4.93, 8.77, 0.98], "La22": [3.03, 9.54, 4.09], "La23": [3.21, 1.81, 1.16], "La24": [8.77, 1.0, 4.65], "La25": [11.32, 3.14, 7.79], "La26": [3.65, 5.75, 3.08], "La27": [5.33, 10.28, 9.41], "La28": [2.46, 4.88, -1.14], "La29": [9.4, 6.34, 6.87], "La31": [8.35, 0.79, 8.86], "La32": [7.86, 8.0, 10.02], "La33": [5.28, 0.55, 6.48], "La34": [3.29, 4.16, 6.74], "La35": [8.86, 10.27, 12.44], "La36": [8.05, 2.27, 0.99], "La37": [1.52, 7.26, 7.43], "La38": [1.75, 10.36, 10.8], "La39": [7.54, 8.09, 3.47], "O40": [6.18, 3.76, 1.6], "O42": [9.35, 4.26, 7.86], "O43": [11.72, 5.52, 6.93], "O44": [3.75, 5.19, 0.75], "O45": [3.88, 15.07, 2.98], "O46": [1.06, 5.15, 2.89], "O48": [5.07, 4.45, 10.21], "O49": [3.91, 1.99, 10.53], "O51": [7.51, 5.89, 8.83], "O54": [6.04, 3.88, 7.58], "O55": [7.34, 2.75, 9.93], "O56": [0.91, -1.24, 5.62], "O59": [1.84, 3.37, 8.84], "O63": [1.22, 12.75, 10.37], "O64": [1.46, 3.44, 0.49], "O65": [10.24, 5.9, 4.76], "O66": [0.98, 9.61, 8.33], "O68": [7.92, 2.92, 3.48], "O71": [5.69, 6.69, 1.9], "O72": [7.79, 4.91, 5.52], "O73": [9.86, 4.2, 1.73], "O74": [0.81, -1.87, 2.88], "O75": [10.65, 7.75, 8.32], "O76": [4.06, 2.14, 7.81], "O78": [8.58, 7.77, 12.23], "O79": [10.2, 9.16, 10.36], "O80": [1.28, 6.68, 9.77], "O81": [12.8, 1.78, 2.78], "O85": [11.15, 6.59, 0.59], "O87": [6.92, 9.69, 1.97], "O90": [0.61, 8.06, 4.73], "O92": [3.8, 9.56, 10.99], "O93": [9.77, 5.91, 10.38], "O94": [1.33, 3.31, 5.81], "O95": [6.8, 9.83, -0.76], "O97": [6.08, 1.09, 4.4], "O98": [8.43, 6.08, 2.67], "O100": [8.38, 10.01, 8.42], "O101": [2.16, 11.7, 0.96], "O102": [5.35, 4.01, 5.04], "O104": [-1.71, 8.84, 3.11], "O105": [2.86, 7.81, 2.38], "O106": [5.75, 6.88, 10.83], "O108": [4.54, 10.56, 2.69], "Si110": [6.32, 4.7, 6.17]}}, {"charge": "−2", "unpaired_electrons": 0, "carriers": "on or beside the defect", "lowest_of_the_charges_tried_at_fermi_levels": "above 4.47 eV", "formation_energy_in_r2scan_ev": 10.43, "correction_included_in_hse06_ev": 0.68, "bonds_of_the_added_Si": "O at 1.71, O at 1.72, O at 1.77, La at 3.36, La at 3.42 Å", "other_minima": [{"uncorrected_energy_over_this_in_hse06_ev": 0.17, "unpaired_electrons": 0}], "unpaired_electrons_tried_in_either_method": [0, 2], "starts": {"HSE06": 2, "r²SCAN": 29}, "largest_force_ev_per_angstrom": 0.011, "relaxed_positions_of_atoms_that_moved_over_0.15_angstrom": {"Hf2": [0.54, 4.92, 4.95], "Hf5": [11.82, 3.39, 2.03], "Hf10": [8.57, 4.32, 9.69], "Hf13": [5.69, 2.73, 3.22], "Hf14": [9.13, 4.58, 3.65], "Hf15": [5.4, 6.0, 8.75], "Hf19": [5.41, 2.59, 9.33], "La23": [3.2, 1.73, 1.14], "La25": [11.33, 3.23, 7.84], "La26": [3.6, 5.79, 2.97], "La28": [2.39, 4.94, -1.18], "La29": [9.25, 6.28, 6.78], "La32": [7.71, 8.03, 9.79], "La34": [3.62, 4.25, 6.54], "La35": [8.81, 10.28, 12.33], "La36": [7.93, 2.19, 0.89], "O40": [6.11, 3.74, 1.5], "O42": [9.28, 4.24, 7.84], "O43": [11.62, 5.61, 6.91], "O44": [3.7, 5.3, 0.69], "O45": [3.9, 15.06, 2.98], "O46": [1.06, 5.08, 2.93], "O48": [5.05, 4.44, 10.2], "O49": [3.93, 1.88, 10.54], "O50": [5.59, 1.19, 1.8], "O51": [7.52, 5.9, 8.84], "O53": [2.36, 5.81, 5.27], "O54": [6.01, 4.02, 7.68], "O55": [7.32, 2.73, 10.04], "O59": [1.66, 3.28, 9.08], "O64": [1.53, 3.39, 0.54], "O65": [10.29, 5.94, 4.62], "O68": [7.93, 2.93, 3.3], "O71": [5.68, 6.7, 1.87], "O72": [7.88, 4.77, 5.43], "O73": [9.99, 4.29, 1.67], "O74": [0.69, -1.95, 2.85], "O75": [10.02, 7.76, 8.6], "O76": [4.02, 2.19, 7.83], "O78": [8.98, 7.8, 11.71], "O81": [12.79, 1.73, 2.8], "O88": [7.79, 0.18, 6.6], "O90": [0.62, 8.15, 4.92], "O93": [10.04, 5.48, 10.45], "O94": [1.38, 3.35, 5.88], "O96": [10.86, 3.44, 4.03], "O98": [8.47, 6.15, 2.54], "O99": [5.09, 6.27, 6.68], "O101": [2.1, 11.63, 0.98], "O102": [5.53, 3.64, 5.14], "O104": [-1.71, 8.74, 3.28], "O105": [2.69, 7.78, 2.43], "O106": [5.73, 6.89, 10.79], "O109": [5.07, 8.2, 4.4], "Si110": [6.88, 3.6, 6.2]}}]}